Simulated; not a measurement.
{"series": "Ions by the loss of F from MoSFₙ, in the gas", "what_changes": "the number of F ligands, n", "about": "These values are gathered from the members' own records, and the series may have further members that aren't given here. A pair of members is compared in the methods that have both. The methods disagree on it if two put it in opposite orders, each by more than any stated margin, and it's otherwise too close to tell if one is within that margin. Signs are counted likewise. A percentage is null where the mean size is within the margin. Agreement between methods doesn't show that they're right.", "quantities": [{"quantity": "the threshold at 0 K of dissociative attachment, with the electron on what is lost, in eV", "methods_and_checks": ["A threshold is the least energy that an electron has to bring for the parts at rest, with no barrier or resonance calculated, and a negative one means that the step gives out energy. Single points in PySCF, in a triple-zeta basis with diffuse functions (quadruple zeta for CCSD(T)), on ωB97X-D3(BJ) structures, with a shared spin–orbit shift and, unless the value is vertical, zero-point energy. A member may never have been made. Each ion has the lowest form that any start reached. Other isomers weren't searched for, and may lie lower. Thresholds of attachment aren't checked against measurements."], "members": [{"member": "e⁻ + MoSF → MoS + F⁻", "ωB97M-V": 2.32, "PBE0-D3(BJ)": 2.26, "r²SCAN-D4": 2.38, "B2GP-PLYP-D3(BJ)": 2.38, "CCSD(T)": 2.36}, {"member": "e⁻ + MoSF2 → MoSF + F⁻", "note": "In the reference determinant of B2GP-PLYP-D3(BJ), MoSF2 is a mixture of spins (⟨S²⟩ is 2.25, against 2.00 for a pure triplet), which makes B2GP-PLYP-D3(BJ) less sure.", "ωB97M-V": 1.99, "PBE0-D3(BJ)": 1.99, "r²SCAN-D4": 2.13, "B2GP-PLYP-D3(BJ)": 1.93, "CCSD(T)": 1.94}, {"member": "e⁻ + MoSF3 → MoSF2 + F⁻", "note": "In the reference determinant of B2GP-PLYP-D3(BJ), MoSF2 is a mixture of spins (⟨S²⟩ is 2.25, against 2.00 for a pure triplet), which makes B2GP-PLYP-D3(BJ) less sure.", "ωB97M-V": 1.23, "PBE0-D3(BJ)": 1.31, "r²SCAN-D4": 1.55, "B2GP-PLYP-D3(BJ)": 1.43, "CCSD(T)": 1.24}, {"member": "e⁻ + MoSF4 → MoSF3 + F⁻", "ωB97M-V": 0.96, "PBE0-D3(BJ)": 1.08, "r²SCAN-D4": 1.45, "B2GP-PLYP-D3(BJ)": 1.24, "CCSD(T)": 1.12}], "agreement": {"margin": 0.05, "all methods": {"on_each_member's_sign": {"agree": 4, "disagree": 0}, "on_each_pair's_order": {"agree": 6, "disagree": 0}}, "PBE0-D3(BJ) against ωB97M-V": {"on_each_member's_sign": {"agree": 4, "disagree": 0}, "on_each_pair's_order": {"agree": 6, "disagree": 0}, "mean_difference": 0.035, "mean_absolute_difference_as_percent_of_the_mean_size": 4.0, "mean_absolute_difference_in_changes_between_members_as_percent_of_their_mean_size": 12.8}, "r²SCAN-D4 against ωB97M-V": {"on_each_member's_sign": {"agree": 4, "disagree": 0}, "on_each_pair's_order": {"agree": 6, "disagree": 0}, "mean_difference": 0.253, "mean_absolute_difference_as_percent_of_the_mean_size": 15.5, "mean_absolute_difference_in_changes_between_members_as_percent_of_their_mean_size": 30.4}, "B2GP-PLYP-D3(BJ) against ωB97M-V": {"on_each_member's_sign": {"agree": 4, "disagree": 0}, "on_each_pair's_order": {"agree": 6, "disagree": 0}, "mean_difference": 0.12, "mean_absolute_difference_as_percent_of_the_mean_size": 9.2, "mean_absolute_difference_in_changes_between_members_as_percent_of_their_mean_size": 24.0}, "CCSD(T) against ωB97M-V": {"on_each_member's_sign": {"agree": 4, "disagree": 0}, "on_each_pair's_order": {"agree": 6, "disagree": 0}, "mean_difference": 0.04, "mean_absolute_difference_as_percent_of_the_mean_size": 4.0, "mean_absolute_difference_in_changes_between_members_as_percent_of_their_mean_size": 13.6}}}, {"quantity": "the threshold at 0 K of dissociative ionisation, in eV", "methods_and_checks": ["A threshold is the least energy that an electron has to bring for the parts at rest, with no barrier or resonance calculated, and a negative one means that the step gives out energy. Single points in PySCF, in a triple-zeta basis with diffuse functions (quadruple zeta for CCSD(T)), on ωB97X-D3(BJ) structures, with a shared spin–orbit shift and, unless the value is vertical, zero-point energy. A member may never have been made. Each ion has the lowest form that any start reached. Other isomers weren't searched for, and may lie lower. The check that follows covers only the members that are marked as within it. On 16 measured thresholds of dissociative ionisation (of halomethanes, three hydrides and three carbonyls), ωB97M-V is off by a mean of 0.25 eV (2.1%), which passes the limit of 3% that was set beforehand, as do its trends."], "members": [{"member": "e⁻ + MoSF → MoS⁺ + F + 2 e⁻", "note": "In the reference determinant of CCSD(T), MoS⁺ is a mixture of spins (⟨S²⟩ is 4.11, against 3.75 for a pure quartet), which makes CCSD(T) and B2GP-PLYP-D3(BJ) less sure.", "ωB97M-V": 13.0, "PBE0-D3(BJ)": 12.92, "r²SCAN-D4": 13.13, "B2GP-PLYP-D3(BJ)": 13.05, "CCSD(T)": 12.97}, {"member": "e⁻ + MoSF2 → MoSF⁺ + F + 2 e⁻", "note": "In the reference determinant of B2GP-PLYP-D3(BJ), MoSF2 is a mixture of spins (⟨S²⟩ is 2.25, against 2.00 for a pure triplet), which makes B2GP-PLYP-D3(BJ) less sure. In the reference determinant of CCSD(T), MoSF⁺ is a mixture of spins (⟨S²⟩ is 2.18, against 2.00 for a pure triplet), which makes CCSD(T) and B2GP-PLYP-D3(BJ) less sure.", "ωB97M-V": 13.75, "PBE0-D3(BJ)": 13.7, "r²SCAN-D4": 13.86, "B2GP-PLYP-D3(BJ)": 13.74, "CCSD(T)": 13.75}, {"member": "e⁻ + MoSF3 → MoSF2⁺ + F + 2 e⁻", "note": "In the reference determinant of B2GP-PLYP-D3(BJ), MoSF2⁺ is a mixture of spins (⟨S²⟩ is 1.08, against 0.75 for a pure doublet), which makes B2GP-PLYP-D3(BJ) less sure.", "ωB97M-V": 13.59, "PBE0-D3(BJ)": 13.54, "r²SCAN-D4": 13.66, "B2GP-PLYP-D3(BJ)": 13.73, "CCSD(T)": 13.5}, {"member": "e⁻ + MoSF4 → MoSF3⁺ + F + 2 e⁻", "ωB97M-V": 12.95, "PBE0-D3(BJ)": 12.89, "r²SCAN-D4": 13.11, "B2GP-PLYP-D3(BJ)": 12.83, "CCSD(T)": 12.94}], "agreement": {"margin": 0.05, "all methods": {"on_each_member's_sign": {"agree": 4, "disagree": 0}, "on_each_pair's_order": {"agree": 4, "disagree": 0, "too_close_to_tell": 2}}, "PBE0-D3(BJ) against ωB97M-V": {"on_each_member's_sign": {"agree": 4, "disagree": 0}, "on_each_pair's_order": {"agree": 5, "disagree": 0, "too_close_to_tell": 1}, "mean_difference": -0.06, "mean_absolute_difference_as_percent_of_the_mean_size": 0.5, "mean_absolute_difference_in_changes_between_members_as_percent_of_their_mean_size": 3.3}, "r²SCAN-D4 against ωB97M-V": {"on_each_member's_sign": {"agree": 4, "disagree": 0}, "on_each_pair's_order": {"agree": 5, "disagree": 0, "too_close_to_tell": 1}, "mean_difference": 0.118, "mean_absolute_difference_as_percent_of_the_mean_size": 0.9, "mean_absolute_difference_in_changes_between_members_as_percent_of_their_mean_size": 9.7}, "B2GP-PLYP-D3(BJ) against ωB97M-V": {"on_each_member's_sign": {"agree": 4, "disagree": 0}, "on_each_pair's_order": {"agree": 4, "disagree": 0, "too_close_to_tell": 2}, "mean_difference": 0.015, "mean_absolute_difference_as_percent_of_the_mean_size": 0.6, "mean_absolute_difference_in_changes_between_members_as_percent_of_their_mean_size": 28.1}, "CCSD(T) against ωB97M-V": {"on_each_member's_sign": {"agree": 4, "disagree": 0}, "on_each_pair's_order": {"agree": 5, "disagree": 0, "too_close_to_tell": 1}, "mean_difference": -0.0325, "mean_absolute_difference_as_percent_of_the_mean_size": 0.2, "mean_absolute_difference_in_changes_between_members_as_percent_of_their_mean_size": 9.7}}}, {"quantity": "the threshold at 0 K of dissociative attachment, with the electron on what remains, in eV", "methods_and_checks": ["A threshold is the least energy that an electron has to bring for the parts at rest, with no barrier or resonance calculated, and a negative one means that the step gives out energy. Single points in PySCF, in a triple-zeta basis with diffuse functions (quadruple zeta for CCSD(T)), on ωB97X-D3(BJ) structures, with a shared spin–orbit shift and, unless the value is vertical, zero-point energy. A member may never have been made. Each ion has the lowest form that any start reached. Other isomers weren't searched for, and may lie lower. Thresholds of attachment aren't checked against measurements."], "members": [{"member": "e⁻ + MoSF → MoS⁻ + F", "ωB97M-V": 4.1, "PBE0-D3(BJ)": 3.93, "r²SCAN-D4": 4.08, "B2GP-PLYP-D3(BJ)": 4.21, "CCSD(T)": 4.19}, {"member": "e⁻ + MoSF2 → MoSF⁻ + F", "note": "In the reference determinant of B2GP-PLYP-D3(BJ), MoSF2 is a mixture of spins (⟨S²⟩ is 2.25, against 2.00 for a pure triplet), which makes B2GP-PLYP-D3(BJ) less sure. The triplet of MoSF⁻ lies too close to its quintet to be sure of its spin.", "ωB97M-V": 3.6, "PBE0-D3(BJ)": 3.5, "r²SCAN-D4": 3.76, "B2GP-PLYP-D3(BJ)": 3.67, "CCSD(T)": 3.67}, {"member": "e⁻ + MoSF3 → MoSF2⁻ + F", "ωB97M-V": 2.36, "PBE0-D3(BJ)": 2.38, "r²SCAN-D4": 2.8, "B2GP-PLYP-D3(BJ)": 2.64, "CCSD(T)": 2.49}, {"member": "e⁻ + MoSF4 → MoSF3⁻ + F", "note": "CCSD(T) is unsure, since its triples move it by 0.78 eV for this value.", "ωB97M-V": 1.59, "PBE0-D3(BJ)": 1.72, "r²SCAN-D4": 2.34, "B2GP-PLYP-D3(BJ)": 2.14, "CCSD(T)": 1.9}], "agreement": {"margin": 0.05, "all methods": {"on_each_member's_sign": {"agree": 4, "disagree": 0}, "on_each_pair's_order": {"agree": 6, "disagree": 0}}, "PBE0-D3(BJ) against ωB97M-V": {"on_each_member's_sign": {"agree": 4, "disagree": 0}, "on_each_pair's_order": {"agree": 6, "disagree": 0}, "mean_difference": -0.03, "mean_absolute_difference_as_percent_of_the_mean_size": 3.6, "mean_absolute_difference_in_changes_between_members_as_percent_of_their_mean_size": 11.6}, "r²SCAN-D4 against ωB97M-V": {"on_each_member's_sign": {"agree": 4, "disagree": 0}, "on_each_pair's_order": {"agree": 6, "disagree": 0}, "mean_difference": 0.332, "mean_absolute_difference_as_percent_of_the_mean_size": 11.8, "mean_absolute_difference_in_changes_between_members_as_percent_of_their_mean_size": 29.5}, "B2GP-PLYP-D3(BJ) against ωB97M-V": {"on_each_member's_sign": {"agree": 4, "disagree": 0}, "on_each_pair's_order": {"agree": 6, "disagree": 0}, "mean_difference": 0.253, "mean_absolute_difference_as_percent_of_the_mean_size": 8.7, "mean_absolute_difference_in_changes_between_members_as_percent_of_their_mean_size": 18.4}, "CCSD(T) against ωB97M-V": {"on_each_member's_sign": {"agree": 4, "disagree": 0}, "on_each_pair's_order": {"agree": 6, "disagree": 0}, "mean_difference": 0.15, "mean_absolute_difference_as_percent_of_the_mean_size": 5.2, "mean_absolute_difference_in_changes_between_members_as_percent_of_their_mean_size": 8.7}}}]}